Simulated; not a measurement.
{"material": "amorphous SiO₂/largely crystalline HfO₂ with an oxide layer of 50% Be and 50% P", "family": "dipole layers between amorphous silica and largely crystalline hafnia", "design": {"dopant": "Be", "codopant": "P", "share": 50}, "added_cations_1e14_per_cm2": {"Be": 3.63, "P": 3.63}, "method": "Learned potentials made this structure. NEP89 quenched the two films, and PET-MAD relaxed them, and then, with every mass set to 25 u, melted the middle of the stack at 5000 K, held it at 3200 K for 4.5 ps, cooled it to 1400 K in 9 ps and then to 100 K, and relaxed it. r²SCAN at 500 eV (PAW, Γ point, dipole correction) then relaxed it for up to 12 steps, towards 0.12 eV/Å. Atoms tagged 0 stayed where the potentials put them, and those tagged 2 moved as one body. The undoped stacks' and crystalline oxides' values were calculated beforehand in the DFT code, with the same PAW files. A threshold shift is the vacuum step of a blank, which is the same stack with a layer of HfO₂, less this stack's. In trials with P alone, no chain of bonds joined the silica to the hafnia in 3 of 16 cells. The shift of such a cell is that of two separate faces with the oxide between them, and not of a bonded gate stack.", "check_against_measurements": "This method missed its check: for six elements, differences between mean shifts were 0.32 V off, where 0.25 was allowed and predicting no change gives 0.44. That supports a large change's direction, and not its size. The other quantities are unchecked. No measured shift was compared for Be. No measured shift was compared for P.", "limits": "There is no silicon channel, gate metal or fixed charge, and the layer was put at the interface by hand. The potentials have no explicit long-range electrostatics. PET-MAD's energies favour large dipoles more than r²SCAN's do, so it probably exaggerates differences between layers. The slab's free faces can set its gap. The melt's height is fixed by an assumed volume for each oxide, which the added thickness mostly repeats.", "note": "This is one small glass. Its step scatters from glass to glass by 0.6 to 1.2 V, depending on the layer, so only the mean of many is a prediction. A state's shares are as the DFT code divides it among the atoms, and another division would give other shares.", "zero_of_the_shifts": "The blank only adds HfO₂ to HfO₂, which should shift nothing, yet its vacuum step lies 0.26 ± 0.05 V from that of the stack with no layer, for an unknown cause. So the zero of these shifts is unsure by about that much, and those from the blank were mostly more negative than the measured ones. This layer's mean shift is negative from the blank and positive from the stack with no layer, so the calculation doesn't show which way it moves a threshold.", "threshold_shift_of_all_cells_V": {"mean": -0.254, "standard_error": 0.106, "cells": 126, "mean_from_the_stack_with_no_layer": 0.026}, "r2SCAN": {"vacuum_step_hafnia_less_silica_eV": -4.756, "slab_gap_eV": 1.112, "highest_filled_state_shares": {"O": 0.95, "Si": 0.01, "Hf": 0.0, "Be": 0.01, "P": 0.03}, "lowest_empty_state_shares": {"O": 0.39, "Si": 0.0, "Hf": 0.61, "Be": 0.0, "P": 0.0}, "threshold_shift_V": 2.757, "largest_force_left_eV_per_angstrom": 0.084, "dopants": {"Be": {"effective_coordination_number": 3.08, "oxygen_bond_angstrom": 1.568, "share_of_its_oxygens_on_Si": 0.42, "share_of_its_oxygens_on_Hf": 0.25}, "P": {"effective_coordination_number": 3.83, "oxygen_bond_angstrom": 1.533, "share_of_its_oxygens_on_Si": 0.2, "share_of_its_oxygens_on_Hf": 0.4}}, "Si_O_Si_bridges": 44, "oxygens_on_one_Si": 8, "O_O_bonds": 0}, "HSE06_on_that_structure": {"vacuum_step_hafnia_less_silica_eV": -4.941, "slab_gap_eV": 2.179}, "structure_from_the_learned_potentials": {"cell_angstrom": [10.5, 10.5, 29.0], "elements": "O O O O Si O O Si O O O Si O O Si O O Si O O O O O O O O O O Si O Si O Si O O Si O Si O O O O Si O Si O O Si O O Si Si Si O O Si O O O O O Si Si O Si Si O Si Si Si O O O O O O O O O O O Hf Hf O Hf Hf O O O O O O O O O O O O O Hf O Hf O Hf O O O Hf O O O O Hf O O O O O Hf O Hf O Hf Hf Hf Hf Hf Hf Hf Hf O O O Hf Hf O O Hf O O O Hf O Hf O Be O Be O P O O O O Be O P O P O O P O Be O O", "tags": "1011110101001111001100110100100110001000100101010101011100000001010010011121111122212121112221212222221212111222111122121121111121221222222211121111111111111111111111", "positions_angstrom": [[1.211, 1.84, 10.119], [8.316, 8.392, 5.49], [4.219, 3.589, 11.715], [0.637, 0.149, 12.035], [1.319, 1.601, 11.774], [7.843, 4.482, 12.599], [6.318, 6.711, 5.312], [4.291, 1.985, 11.686], [1.421, 1.264, 5.566], [6.543, 0.134, 10.548], [6.534, 1.057, 5.991], [5.37, 5.598, 6.004], [4.123, 9.633, 10.126], [4.34, 4.822, 9.346], [8.934, 7.578, 10.816], [0.699, 2.743, 12.783], [9.181, 1.003, 5.632], [1.27, 0.757, 8.863], [7.639, 10.315, 13.163], [8.009, 1.978, 11.738], [0.269, 9.429, 5.766], [5.67, 9.144, 5.798], [7.978, 7.154, 11.949], [3.459, 7.258, 9.489], [2.613, 5.385, 7.607], [6.534, 3.726, 10.412], [7.86, 4.992, 8.168], [8.038, 2.604, 7.349], [5.123, 4.462, 10.697], [3.978, 0.631, 5.767], [2.709, 4.539, 6.222], [9.347, 6.354, 9.844], [3.651, 8.274, 10.78], [3.137, 3.019, 6.52], [5.168, 0.045, 8.064], [8.206, 8.943, 8.391], [1.12, 9.816, 9.589], [0.126, 0.5, 6.149], [1.202, 4.577, 5.63], [2.591, 0.856, 7.936], [2.872, 1.43, 12.2], [9.595, 8.329, 7.812], [6.825, 8.054, 6.073], [5.469, 5.814, 11.476], [2.78, 1.459, 6.435], [4.496, 1.649, 10.093], [8.992, 4.563, 5.828], [7.906, 3.524, 11.276], [10.44, 6.802, 5.838], [5.518, 1.372, 12.545], [10.389, 5.257, 6.311], [0.926, 9.313, 11.14], [3.793, 6.082, 8.447], [10.279, 8.254, 11.382], [9.127, 3.817, 10.186], [6.969, 0.741, 12.05], [3.939, 5.173, 5.335], [8.042, 10.459, 7.825], [7.034, 8.044, 7.702], [0.086, 0.824, 7.762], [4.993, 6.322, 7.404], [9.786, 8.22, 6.197], [7.77, 4.099, 6.818], [8.229, 8.773, 9.948], [9.235, 4.966, 9.037], [5.174, 0.24, 9.676], [6.305, 4.276, 6.16], [5.329, 0.082, 6.441], [0.406, 3.176, 14.334], [7.97, 1.132, 6.713], [10.423, 5.112, 7.945], [2.263, 8.514, 11.535], [6.8, 4.407, 15.086], [10.038, 1.806, 17.79], [5.727, 7.014, 23.634], [9.319, 5.185, 18.3], [4.53, 3.474, 19.916], [4.884, 10.476, 19.989], [4.557, 8.779, 18.009], [9.398, 3.498, 14.685], [8.489, 1.762, 21.872], [1.769, 8.759, 23.26], [4.356, 0.01, 22.161], [1.835, 3.552, 19.497], [9.603, 3.512, 22.161], [5.645, 5.278, 19.475], [5.768, 5.257, 21.678], [3.676, 6.127, 13.328], [9.857, 3.345, 20.015], [9.901, 8.722, 18.004], [8.169, 7.008, 23.686], [2.917, 0.01, 23.685], [3.24, 5.261, 21.873], [0.046, 6.57, 15.859], [0.476, 7.012, 23.632], [3.907, 5.33, 18.312], [5.727, 3.51, 23.636], [0.519, 8.758, 21.675], [2.917, 3.51, 23.688], [1.769, 5.26, 23.26], [8.168, 0.009, 23.684], [7.021, 8.759, 23.262], [4.508, 7.062, 19.993], [1.77, 1.758, 23.26], [9.864, 7.067, 20.018], [0.518, 5.261, 21.674], [7.672, 1.29, 18.896], [0.708, 8.8, 19.533], [6.435, 5.208, 17.524], [3.24, 1.761, 21.872], [8.491, 8.759, 21.871], [8.489, 5.261, 21.87], [8.547, 7.173, 18.365], [1.725, 6.848, 19.288], [7.037, 2.906, 17.016], [4.547, 1.668, 18.123], [8.168, 3.512, 23.688], [5.767, 1.752, 21.678], [3.183, 7.199, 17.968], [0.517, 1.751, 21.676], [3.367, 3.39, 18.045], [7.002, 6.827, 19.62], [7.02, 1.758, 23.262], [5.845, 8.593, 19.593], [3.362, 10.498, 18.461], [0.533, 5.167, 19.463], [0.748, 1.716, 19.594], [8.49, 3.284, 18.361], [4.354, 3.511, 22.164], [5.93, 1.888, 19.597], [2.917, 7.01, 23.686], [5.768, 8.758, 21.678], [2.056, 0.084, 19.946], [9.606, 0.011, 22.159], [7.02, 5.26, 23.262], [3.24, 8.76, 21.871], [0.477, 3.512, 23.63], [4.355, 7.012, 22.161], [5.727, 0.011, 23.634], [0.476, 0.01, 23.632], [1.276, 4.733, 17.267], [8.738, 10.434, 17.737], [7.04, 3.677, 19.692], [9.606, 7.011, 22.159], [8.231, 7.128, 16.41], [8.209, 4.342, 14.18], [2.065, 8.995, 17.959], [7.524, 6.163, 12.939], [7.428, 9.05, 18.506], [6.208, 4.092, 16.41], [9.276, 8.444, 14.546], [1.051, 2.137, 15.38], [9.985, 0.026, 19.927], [2.472, 6.552, 16.163], [0.819, 1.852, 16.783], [8.703, 6.002, 14.225], [9.126, 7.095, 15.161], [8.362, 10.421, 15.915], [4.938, 6.612, 12.749], [1.3, 4.661, 14.739], [4.713, 3.719, 16.456], [1.285, 5.591, 15.944], [4.736, 7.987, 11.958], [8.33, 9.83, 14.425], [2.043, 1.591, 17.797], [6.165, 6.68, 13.639]]}, "structure_after_r2SCAN": {"cell_angstrom": [10.5, 10.5, 29.0], "elements": "O O O O Si O O Si O O O Si O O Si O O Si O O O O O O O O O O Si O Si O Si O O Si O Si O O O O Si O Si O O Si O O Si Si Si O O Si O O O O O Si Si O Si Si O Si Si Si O O O O O O O O O O O Hf Hf O Hf Hf O O O O O O O O O O O O O Hf O Hf O Hf O O O Hf O O O O Hf O O O O O Hf O Hf O Hf Hf Hf Hf Hf Hf Hf Hf O O O Hf Hf O O Hf O O O Hf O Hf O Be O Be O P O O O O Be O P O P O O P O Be O O", "tags": "1011110101001111001100110100100110001000100101010101011100000001010010011121111122212121112221212222221212111222111122121121111121221222222211121111111111111111111111", "positions_angstrom": [[1.222, 1.842, 10.091], [8.316, 8.392, 5.49], [4.276, 3.561, 11.72], [0.651, 0.119, 12.034], [1.294, 1.57, 11.702], [7.799, 4.377, 12.376], [6.318, 6.711, 5.312], [4.255, 1.961, 11.679], [1.421, 1.264, 5.566], [6.487, 0.111, 10.444], [6.534, 1.057, 5.991], [5.37, 5.598, 6.004], [4.074, 9.62, 10.17], [4.3, 4.803, 9.343], [8.916, 7.568, 10.815], [0.516, 2.735, 12.542], [9.181, 1.003, 5.632], [1.27, 0.757, 8.863], [7.582, 10.169, 12.957], [7.984, 1.884, 11.634], [0.269, 9.429, 5.766], [5.67, 9.144, 5.798], [7.927, 7.144, 11.929], [3.444, 7.241, 9.502], [2.613, 5.385, 7.607], [6.495, 3.609, 10.256], [7.86, 4.992, 8.168], [8.038, 2.604, 7.349], [5.131, 4.393, 10.629], [3.978, 0.631, 5.767], [2.709, 4.539, 6.222], [9.35, 6.307, 9.908], [3.622, 8.238, 10.784], [3.137, 3.019, 6.52], [5.168, 0.045, 8.064], [8.206, 8.943, 8.391], [1.126, 9.81, 9.603], [0.126, 0.5, 6.149], [1.202, 4.577, 5.63], [2.591, 0.856, 7.936], [2.82, 1.49, 12.247], [9.595, 8.329, 7.812], [6.825, 8.054, 6.073], [5.541, 5.734, 11.432], [2.78, 1.459, 6.435], [4.394, 1.615, 10.093], [8.992, 4.563, 5.828], [7.881, 3.396, 11.078], [10.44, 6.802, 5.838], [5.49, 1.297, 12.504], [10.389, 5.257, 6.311], [0.915, 9.278, 11.13], [3.793, 6.082, 8.447], [10.254, 8.241, 11.41], [9.137, 3.72, 10.084], [6.92, 0.672, 11.922], [3.939, 5.173, 5.335], [8.042, 10.459, 7.825], [7.034, 8.044, 7.702], [0.086, 0.824, 7.762], [4.993, 6.322, 7.404], [9.786, 8.22, 6.197], [7.77, 4.099, 6.818], [8.238, 8.77, 9.954], [9.235, 4.966, 9.037], [5.089, 0.224, 9.641], [6.305, 4.276, 6.16], [5.329, 0.082, 6.441], [0.254, 3.108, 14.078], [7.97, 1.132, 6.713], [10.423, 5.112, 7.945], [2.242, 8.472, 11.562], [6.659, 4.024, 14.663], [9.91, 1.568, 17.346], [5.611, 6.732, 23.148], [9.171, 4.933, 17.849], [4.397, 3.198, 19.443], [4.752, 10.209, 19.515], [4.457, 8.505, 17.535], [9.25, 3.286, 14.565], [8.373, 1.48, 21.386], [1.653, 8.477, 22.774], [4.24, -0.271, 21.675], [1.702, 3.273, 19.031], [9.487, 3.231, 21.675], [5.518, 4.985, 18.986], [5.652, 4.975, 21.192], [3.668, 5.983, 13.254], [9.715, 3.078, 19.533], [9.806, 8.469, 17.586], [8.053, 6.727, 23.2], [2.801, -0.272, 23.199], [3.124, 4.979, 21.386], [-0.11, 6.456, 15.687], [0.36, 6.73, 23.146], [3.786, 5.043, 17.836], [5.611, 3.228, 23.15], [0.403, 8.477, 21.189], [2.801, 3.228, 23.202], [1.653, 4.978, 22.774], [8.052, -0.272, 23.198], [6.905, 8.477, 22.775], [4.37, 6.786, 19.528], [1.653, 1.476, 22.774], [9.761, 6.785, 19.568], [0.401, 4.979, 21.188], [7.588, 1.065, 18.523], [0.628, 8.509, 19.062], [6.327, 4.826, 17.071], [3.124, 1.48, 21.386], [8.375, 8.478, 21.385], [8.373, 4.979, 21.384], [8.431, 6.934, 17.949], [1.624, 6.58, 18.853], [6.769, 2.504, 16.637], [4.379, 1.406, 17.657], [8.052, 3.23, 23.202], [5.651, 1.47, 21.192], [3.097, 6.937, 17.524], [0.401, 1.469, 21.19], [3.204, 3.112, 17.527], [6.843, 6.547, 19.116], [6.904, 1.476, 22.776], [5.709, 8.326, 19.11], [3.235, 10.22, 17.976], [0.412, 4.895, 18.964], [0.621, 1.454, 19.122], [8.324, 3.054, 17.85], [4.238, 3.23, 21.678], [5.802, 1.629, 19.089], [2.801, 6.728, 23.2], [5.652, 8.476, 21.192], [1.945, -0.201, 19.484], [9.49, -0.271, 21.673], [6.904, 4.978, 22.776], [3.124, 8.478, 21.385], [0.361, 3.23, 23.144], [4.239, 6.73, 21.675], [5.611, -0.271, 23.148], [0.36, -0.271, 23.146], [1.16, 4.571, 16.883], [8.649, 10.193, 17.405], [6.913, 3.415, 19.244], [9.49, 6.729, 21.673], [8.016, 7.003, 16.042], [8.116, 4.138, 13.907], [1.961, 8.704, 17.51], [7.403, 6.007, 12.694], [7.349, 8.815, 18.176], [6.033, 3.719, 15.96], [9.235, 8.266, 14.26], [1.057, 2.133, 15.076], [9.87, -0.24, 19.478], [2.339, 6.392, 15.74], [0.68, 1.609, 16.365], [8.68, 5.762, 14.017], [9.01, 6.931, 14.864], [8.286, 10.221, 15.6], [4.922, 6.498, 12.692], [1.051, 4.63, 14.353], [4.524, 3.43, 15.967], [1.122, 5.484, 15.594], [4.709, 7.889, 11.953], [8.292, 9.625, 14.135], [1.887, 1.285, 17.359], [6.144, 6.536, 13.601]]}, "run_times": ["melt and quench of 2 cells with the learned potential PET-MAD, 64 runs (166 atoms): 2,256 to 5,092 s each on 4 vCPUs (AMD EPYC, Intel Xeon).", "r²SCAN relaxation, 126 runs (166 atoms): 120 to 810 s each on 16 vCPUs (AMD EPYC, Intel Xeon).", "HSE06 single point, 4 runs (166 atoms): 592 to 668 s each on 16 vCPUs (AMD EPYC, Intel Xeon)."]}